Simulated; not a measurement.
{"conductor": "NiAl (CsCl type)", "space_group": "Pm-3m (221)", "shape": "a free-standing (110) film", "atoms_in_the_bare_cut's_repeat": "Al3Ni3", "cover_on_the_upper_face": "Cl", "nominal_thickness_nm_at_r²SCAN's_lattice": 0.61, "series": ["The (110) films of NiAl (CsCl type), with Cl on the upper face", "Covers on the 0.61 nm (110) film of NiAl (CsCl type)"], "about": "The ballistic conductance counts the channels that are open along the current, with the atoms at rest. It's the most that this perfect periodic structure could pass, with ideal contacts, and isn't a resistivity: a real line conducts far less once it's longer than a mean free path, and roughness can scatter its surface's states most.", "method": "Plane-wave PAW DFT in VASP, in r²SCAN, PBEsol and RPBE, at 450 eV, with the datasets Al, Cl and Ni, about 13 Å of vacuum and no dipole correction. The structure is r²SCAN's, and in PBEsol and RPBE it's scaled evenly to that method's own bulk volume, without being relaxed again. The self-consistent run, which gives the work function, has a Gaussian smearing of 0.06 eV, and k-points that span 60 Å or more. In its fixed potential we took the bands and their slopes at 558 k-points in r²SCAN, on a mesh that is 2 times as fine near the Fermi level. Our own script then continued each level linearly across its cell of that mesh, found the chemical potential at 300 K, and averaged the number of open channels over the electrons' energies. The bulk's values are calculated likewise, along the same direction. The nominal thickness is that of a layer that holds the conductor's atoms at the bulk's mean volume for an atom. The adsorption energy is over the bare film and half of a molecule of Cl2, at 0 K and with no zero-point energy, so a negative one binds. 1 fΩ m² is 10⁻¹⁵ Ω m², and one quantum is 77.5 µS.", "structure_found_by": "It's a flat cut through the crystal. It keeps r²SCAN's bulk lattice along its plane, in the shortest repeat. PBEsol relaxed all its atoms, both as cut and from a shaken start with no symmetry. The shaken one ended no lower, to within 4 meV, so r²SCAN then relaxed the other. Longer repeats and other packings weren't searched, so it needn't be the lowest form, and a real film might reconstruct or break up. One Cl atom in each repeat was then set on the upper face at 6 places in turn, and the whole film was shaken and relaxed in PBEsol. Those ended up to 0.49 eV apart, and r²SCAN relaxed the lowest, in any symmetry that it nearly had and that cost it no energy. It did the same for the next that was over 0.02 eV higher, and this is the lower of the two. Other coverages, other orders and starts beneath the face weren't tried. The cover has one atom in each repeat of the bare film, or 8.6 per nm². It's perfectly ordered, so it changes the bands but scatters nothing. Its atoms lie 2.9 Å apart, in rows that are 4.0 Å apart and run at 0° to [001] and 90° to [1-10]. r²SCAN's relaxation has 0.1 eV of smearing, and k-points that span 40 Å or more. With those it also tried a start with parallel moments and one with mixed signs. No moment of 0.1 μB stayed that lowers the cell by 3 meV, so the final runs start with no spin.", "tests": "Our sums gave free electrons' exact conductance within 1% in one, two and three dimensions, but they can miscount at a node or a small gap, usually upwards, unless the mesh there is very fine. Several metals' bulk conductances are within about 1% of those that a second code, our DFT code, gave by another method, and CoSi's and CuAl2's within 3%. A finer mesh moved most tested bulks' by at most about 1%. In seven films, of Cu, Ru, Mo, NiAl, MoP, CoSi and NbAs, a cutoff of 600 eV, 5 Å more vacuum, denser k-points or a finer mesh for the bands moved r²SCAN's conductance by at most 1.1%, its excess energy by 0.4% and its work function by 0.03 eV (0.7%). ", "lab_check": "The conductance hasn't been checked against measurements. The work functions missed our check, on 24 clean faces of ten elements, in films of 1.5 nm or more, against Derry, Kern and Worth's recommended values (as arXiv:1902.07811 quotes them). On average r²SCAN's were 0.28 eV (5.9%) off, PBEsol's 0.20 eV (4.2%) and RPBE's 0.41 eV (8.7%), mostly too low, where our mark was 5%. Their changes between faces were 38 to 43% off, against a mark of 35%, though about 89% had the right sign.", "results": {"r²SCAN": {"ballistic_conductance_along": {"[001]": {"in_quanta_of_2e2_over_h_per_nm_of_width": 6.22, "per_area_of_the_cross_section_per_fOhm_m2": 0.794, "the_bulk's_per_fOhm_m2": 0.988, "over_the_bulk's": 0.804, "over_the_bare_film's": 0.668, "quanta_with_the_chemical_potential_shifted_by_eV": {"-0.2": 6.63, "-0.1": 6.03, "+0.1": 6.55, "+0.2": 6.64}, "conductivity_over_the_bulk's_if_all_states_had_one_lifetime": 0.646}, "[1-10]": {"in_quanta_of_2e2_over_h_per_nm_of_width": 4.73, "per_area_of_the_cross_section_per_fOhm_m2": 0.604, "the_bulk's_per_fOhm_m2": 1.03, "over_the_bulk's": 0.588, "over_the_bare_film's": 0.709, "quanta_with_the_chemical_potential_shifted_by_eV": {"-0.2": 3.85, "-0.1": 3.92, "+0.1": 5.39, "+0.2": 5.87}, "conductivity_over_the_bulk's_if_all_states_had_one_lifetime": 0.356}}, "density_of_states_at_the_chemical_potential_per_eV_and_atom_of_the_conductor": 0.406, "the_bulk's_density_of_states": 0.391, "mean_of_the_two_faces'_work_functions_eV": 4.69, "adsorption_energy_eV_per_atom": -1.78}, "PBEsol": {"lengths_scaled_by": 1.0003, "ballistic_conductance_along": {"[001]": {"in_quanta_of_2e2_over_h_per_nm_of_width": 6.29, "per_area_of_the_cross_section_per_fOhm_m2": 0.802, "the_bulk's_per_fOhm_m2": 0.995, "over_the_bulk's": 0.806, "over_the_bare_film's": 0.668, "quanta_with_the_chemical_potential_shifted_by_eV": {"-0.2": 6.61, "-0.1": 6.09, "+0.1": 6.61, "+0.2": 6.77}, "conductivity_over_the_bulk's_if_all_states_had_one_lifetime": 0.634}, "[1-10]": {"in_quanta_of_2e2_over_h_per_nm_of_width": 4.93, "per_area_of_the_cross_section_per_fOhm_m2": 0.629, "the_bulk's_per_fOhm_m2": 1.03, "over_the_bulk's": 0.61, "over_the_bare_film's": 0.713, "quanta_with_the_chemical_potential_shifted_by_eV": {"-0.2": 3.91, "-0.1": 4.19, "+0.1": 5.56, "+0.2": 6.0}, "conductivity_over_the_bulk's_if_all_states_had_one_lifetime": 0.366}}, "density_of_states_at_the_chemical_potential_per_eV_and_atom_of_the_conductor": 0.426, "the_bulk's_density_of_states": 0.401, "mean_of_the_two_faces'_work_functions_eV": 4.67, "adsorption_energy_eV_per_atom": -1.77}, "RPBE": {"lengths_scaled_by": 1.0186, "ballistic_conductance_along": {"[001]": {"in_quanta_of_2e2_over_h_per_nm_of_width": 6.23, "per_area_of_the_cross_section_per_fOhm_m2": 0.78, "the_bulk's_per_fOhm_m2": 0.966, "over_the_bulk's": 0.808, "over_the_bare_film's": 0.675, "quanta_with_the_chemical_potential_shifted_by_eV": {"-0.2": 6.55, "-0.1": 6.06, "+0.1": 6.54, "+0.2": 6.73}, "conductivity_over_the_bulk's_if_all_states_had_one_lifetime": 0.635}, "[1-10]": {"in_quanta_of_2e2_over_h_per_nm_of_width": 4.94, "per_area_of_the_cross_section_per_fOhm_m2": 0.62, "the_bulk's_per_fOhm_m2": 0.997, "over_the_bulk's": 0.621, "over_the_bare_film's": 0.704, "quanta_with_the_chemical_potential_shifted_by_eV": {"-0.2": 3.94, "-0.1": 4.18, "+0.1": 5.58, "+0.2": 6.0}, "conductivity_over_the_bulk's_if_all_states_had_one_lifetime": 0.377}}, "density_of_states_at_the_chemical_potential_per_eV_and_atom_of_the_conductor": 0.453, "the_bulk's_density_of_states": 0.425, "mean_of_the_two_faces'_work_functions_eV": 4.59, "adsorption_energy_eV_per_atom": -1.38}}, "agreement_on_the_conductance_per_area": {"[001]": {"range_across_methods_as_percent_of_their_mean": 3, "it_is": "below the bulk's in every method"}, "[1-10]": {"range_across_methods_as_percent_of_their_mean": 4, "it_is": "below the bulk's in every method"}}, "inside_the_film": {"about": "In r²SCAN. The shares of the conductance along [001] weigh each state by its projections on the atoms' spheres, which favour d orbitals.", "layers": 3, "spacings_of_the_top_layers_in_the_bulk_and_here_A": [[2.023, 1.964], [2.023, 2.022]], "the_cover": {"atoms_per_nm2": 8.6, "height_over_the_conductor's_highest_atom_A": 1.73, "bonds_within_1.25_times_its_shortest_A": {"Ni": [2.32], "Al": [2.41, 2.41]}, "percent_of_the_conductance": 3.1}, "percent_of_the_conductance_by_layer_from_the_top": [["AlNi", 31.1], ["AlNi", 31.5], ["AlNi", 34.3]]}, "structure_in_r²SCAN": {"repeat_A": [[2.8616, 0.0, 0.0], [0.0, 4.0469, 0.0]], "currents'_directions": {"[001]": [1.0, 0.0, 0.0], "[1-10]": [0.0, 1.0, 0.0]}, "atoms_A": [["Al", 1.504, 1.869, 7.42], ["Ni", 0.073, -0.154, 7.577], ["Al", 1.504, -0.164, 9.455], ["Ni", 0.073, 1.867, 9.586], ["Al", 1.504, 1.936, 11.62], ["Ni", 0.073, -0.042, 11.348], ["Cl", 0.073, 2.831, 13.347]]}, "notes_on_the_results": {"doubts": ["Cl atoms this close in their rows probably repel one another, so they bind more weakly than in a sparser cover, and their overlap may be much of the change in conductance."]}, "run_times": ["r²SCAN relaxation of a bulk crystal, in VASP, 2 runs (2 atoms): 11 to 27 s each on 16 vCPUs (AMD EPYC).", "r²SCAN bands of a bulk crystal, in VASP (2 atoms): 209 s on 16 vCPUs (AMD EPYC).", "PBEsol relaxation of a bulk crystal, in VASP, 2 runs (2 atoms): 7 to 8 s each on 16 vCPUs (AMD EPYC).", "PBEsol bands of a bulk crystal, in VASP (2 atoms): 84 s on 16 vCPUs (AMD EPYC).", "RPBE relaxation of a bulk crystal, in VASP, 2 runs (2 atoms): 8 to 10 s each on 16 vCPUs (AMD EPYC).", "RPBE bands of a bulk crystal, in VASP (2 atoms): 85 s on 16 vCPUs (AMD EPYC).", "PBEsol relaxation of a film, in VASP, 10 runs (6 to 7 atoms): 30 to 664 s each on 16 vCPUs (AMD EPYC, Intel Xeon).", "r²SCAN relaxation of a film, in VASP, 3 runs (6 to 7 atoms): 82 to 397 s each on 16 vCPUs (AMD EPYC, Intel Xeon).", "r²SCAN single point of a film, in VASP, 7 runs (6 to 7 atoms): 106 to 253 s each on 16 vCPUs (AMD EPYC).", "r²SCAN bands of a film, in VASP, 2 runs (6 to 7 atoms): 885 to 911 s each on 16 vCPUs (AMD EPYC).", "r²SCAN single point of a bulk crystal, in VASP (2 atoms): 75 s on 16 vCPUs (AMD EPYC).", "PBEsol bands of a film, in VASP, 2 runs (6 to 7 atoms): 297 to 471 s each on 16 vCPUs (AMD EPYC).", "PBEsol single point of a bulk crystal, in VASP (2 atoms): 38 s on 16 vCPUs (AMD EPYC).", "RPBE bands of a film, in VASP, 2 runs (6 to 7 atoms): 335 to 496 s each on 16 vCPUs (AMD EPYC, Intel Xeon).", "RPBE single point of a bulk crystal, in VASP (2 atoms): 42 s on 16 vCPUs (AMD EPYC).", "r²SCAN relaxation of a molecule, in VASP, 2 runs (2 atoms): 20 to 36 s each on 16 vCPUs (Intel Xeon).", "r²SCAN single point of a molecule, in VASP (2 atoms): 18 s on 16 vCPUs (AMD EPYC).", "PBEsol single point of a film, in VASP (6 atoms): 57 s on 16 vCPUs (AMD EPYC).", "PBEsol relaxation of a molecule, in VASP, 2 runs (2 atoms): 10 to 11 s each on 16 vCPUs (Intel Xeon).", "PBEsol single point of a molecule, in VASP (2 atoms): 6 s on 16 vCPUs (Intel Xeon).", "RPBE single point of a film, in VASP (6 atoms): 58 s on 16 vCPUs (AMD EPYC).", "RPBE relaxation of a molecule, in VASP, 2 runs (2 atoms): 8 to 14 s each on 16 vCPUs (AMD EPYC).", "RPBE single point of a molecule, in VASP (2 atoms): 9 s on 16 vCPUs (AMD EPYC)."]}